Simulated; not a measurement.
{"material": "amorphous Si₀.₆Sc₀.₄O₁.₈ on Si₃Ge", "family": "amorphous insulators on silicon, germanium and other cubic channels", "design": {"channel": "Si3Ge", "host": "Si", "guest": "Sc", "share": 0.4, "nitrogen": 0}, "what": "one cell of amorphous Si₀.₆Sc₀.₄O₁.₈", "formula": "Sc16O72Si24", "method": "Quenched from the melt with the learned potential PET-MAD, which also gave the vibrations, and relaxed with its cell in r²SCAN (our DFT code). The gap with vibrations is from one snapshot, so its difference from the gap at rest is noisy. A gap is at Γ. It passes over one filled level for every 20 anions, and up to as many empty ones that are spread over fewer than ten atoms. The optical permittivity is from r²SCAN in VASP.", "check_against_measurements": {"summary": "This method failed its check, against internal photoemission from one group on 12 channels and photoemission from seven groups on silicon. Between channels, a change in the insulator's conduction edge over the channel's valence edge was 0.68 eV off (root mean square), where 0.5 was allowed and predicting no change gives 0.70. A change of insulator was 0.69 eV off for electrons, against 0.64, and 0.87 for holes, against 0.92. Without silica, both were about twice as far off as predicting no change. Against internal photoemission, the conduction edges of insulators other than silica lay 0.5 eV too low on silicon, on average, and 0.5 eV too high on germanium. Barriers for holes were 0.7 eV too high on average, and Al₂O₃'s and HfO₂'s on silicon 0.9 to 2.3 eV too high. Nine of the alloy channels weren't compared, SiGe among them. The channel's gap, which the barrier for electrons subtracts, is unchecked, as are the density, the permittivity and the bonds.", "properties": {}}, "caveats": ["By our own rule, a cell is partly crystallised if its cations' strongest Bragg peak is over half a perfect crystal's. Glassy ones have 0.15 to 0.4 of it, and some lie between.", "The hybrid's gaps of these glasses can miss those of real films by about 2 eV either way. Silica's is 9.9 eV against a measured 8.9 (Afanas'ev and Stesmans, 2000)."], "quench_ps": 14.4, "partly_crystallised": false, "density_g_cm3": 2.783, "optical_permittivity_zz": 2.813, "gap_ev": {"r2scan": 4.95, "hse06": 6.177, "dielectric_dependent_pbe0": 7.785, "dielectric_dependent_pbe0_with_vibrations": 7.606}, "cations": {"Sc": {"anions_around": 5.875, "median_bond_angstrom": 2.119}, "Si": {"anions_around": 4.042, "median_bond_angstrom": 1.625}}, "largest_force_left_ev_angstrom": 0.053, "structure_from_learned_potential": {"lattice_angstrom": [[11.539, 0.0, 0.0], [0.0, 11.539, 0.0], [0.0, 0.0, 11.539]], "sites_fractional": [["O", 0.8665, 0.8556, 0.8204], ["O", 0.6921, 0.5866, 0.1303], ["O", 0.0795, 0.0409, 0.8351], ["Si", 0.9309, 0.7066, 0.2309], ["Sc", 0.2499, 0.3771, 0.4219], ["O", 0.32, 0.1908, 0.4539], ["O", 0.2882, 0.3097, 0.2553], ["Si", 0.4482, 0.6586, 0.8836], ["Sc", 0.3827, 0.1524, 0.2958], ["O", 0.1265, 0.4083, 0.0909], ["Sc", 0.7728, 0.4242, 0.5761], ["O", 0.5454, 0.4446, 0.2461], ["O", 0.9685, 0.629, 0.7771], ["Sc", 0.7894, 0.9539, 0.4796], ["Sc", 0.7809, 0.8991, 0.1481], ["Sc", 0.7919, 0.0174, 0.8664], ["Si", 0.1121, 0.9147, 0.778], ["O", 0.9502, 0.4699, 0.5252], ["Si", 0.2991, 0.8657, 0.627], ["O", 0.4408, 0.132, 0.8897], ["O", 0.825, 0.1823, 0.8406], ["O", 0.1278, 0.3281, 0.5311], ["Si", 0.8654, 0.3076, 0.2209], ["Si", 0.1078, 0.1572, 0.9039], ["O", 0.3279, 0.7816, 0.3505], ["O", 0.6003, 0.8426, 0.1653], ["O", 0.3207, 0.2038, 0.6896], ["Sc", 0.529, 0.4929, 0.4433], ["O", 0.3372, 0.5248, 0.3565], ["O", 0.3936, 0.3763, 0.5339], ["O", 0.5093, 0.7587, 0.9596], ["O", 0.954, 0.9562, 0.4182], ["O", 0.7529, 0.2453, 0.2828], ["O", 0.459, 0.9598, 0.0308], ["O", 0.4387, 0.8504, 0.6088], ["Si", 0.6818, 0.1322, 0.3307], ["Si", 0.4308, 0.7073, 0.6329], ["O", 0.8757, 0.0356, 0.0258], ["O", 0.3751, 0.3853, 0.0418], ["O", 0.5172, 0.5397, 0.9193], ["O", 0.9893, 0.5855, 0.1714], ["Sc", 0.5246, 0.8241, 0.3273], ["O", 0.0801, 0.6016, 0.9674], ["O", 0.0274, 0.8917, 0.6678], ["O", 0.5986, 0.3659, 0.9956], ["O", 0.7928, 0.365, 0.1165], ["Si", 0.3588, 0.2222, 0.8218], ["Si", 0.288, 0.9136, 0.3785], ["O", 0.838, 0.7934, 0.5706], ["O", 0.1044, 0.8047, 0.8626], ["Si", 0.976, 0.4994, 0.3875], ["O", 0.5123, 0.178, 0.5898], ["O", 0.5865, 0.6563, 0.3262], ["O", 0.0271, 0.2647, 0.8766], ["O", 0.2817, 0.7222, 0.6485], ["Sc", 0.7323, 0.4873, 0.0025], ["Sc", 0.9492, 0.7344, 0.931], ["O", 0.216, 0.5996, 0.1629], ["Sc", 0.6198, 0.2944, 0.1561], ["O", 0.6846, 0.9176, 0.9798], ["O", 0.36, 0.1442, 0.1133], ["Si", 0.3868, 0.239, 0.5682], ["O", 0.4708, 0.6257, 0.5333], ["O", 0.9503, 0.2054, 0.1805], ["O", 0.2458, 0.9222, 0.5122], ["O", 0.4569, 0.6197, 0.1454], ["O", 0.5856, 0.1505, 0.0698], ["O", 0.0981, 0.1272, 0.044], ["O", 0.2379, 0.2144, 0.9009], ["O", 0.2455, 0.9336, 0.7355], ["Si", 0.4748, 0.4092, 0.9442], ["Si", 0.577, 0.5834, 0.2055], ["Si", 0.638, 0.2291, 0.5558], ["Si", 0.562, 0.8654, 0.0297], ["O", 0.9087, 0.7744, 0.098], ["O", 0.9045, 0.617, 0.3583], ["Sc", 0.7498, 0.6986, 0.4345], ["Si", 0.0503, 0.4038, 0.6164], ["O", 0.6263, 0.3426, 0.4748], ["Sc", 0.2161, 0.648, 0.3271], ["O", 0.65, 0.8512, 0.4362], ["Sc", 0.2357, 0.2774, 0.0918], ["O", 0.8034, 0.6213, 0.9166], ["O", 0.1259, 0.4857, 0.699], ["O", 0.7387, 0.0164, 0.2828], ["Sc", 0.1565, 0.6231, 0.8042], ["Si", 0.8859, 0.8717, 0.6787], ["O", 0.7234, 0.2718, 0.653], ["Si", 0.9035, 0.2925, 0.8134], ["O", 0.3122, 0.6345, 0.8831], ["O", 0.8169, 0.7828, 0.2813], ["O", 0.0495, 0.7778, 0.2887], ["O", 0.7654, 0.5351, 0.7009], ["O", 0.9276, 0.3889, 0.3139], ["O", 0.6971, 0.1229, 0.4721], ["O", 0.4225, 0.3474, 0.8293], ["Si", 0.4641, 0.0989, 0.0267], ["O", 0.8602, 0.4189, 0.8682], ["O", 0.5529, 0.1769, 0.2958], ["O", 0.9443, 0.3306, 0.6822], ["Si", 0.1017, 0.5463, 0.0936], ["Si", 0.8546, 0.5533, 0.8027], ["Sc", 0.3594, 0.4887, 0.1875], ["O", 0.9878, 0.9804, 0.1972], ["O", 0.1742, 0.963, 0.3122], ["O", 0.8114, 0.9911, 0.66], ["Si", 0.9748, 0.0876, 0.1091], ["O", 0.6979, 0.5445, 0.4782], ["O", 0.4043, 0.9814, 0.3385], ["O", 0.1145, 0.5139, 0.3802], ["O", 0.4933, 0.6819, 0.7529], ["Si", 0.0382, 0.9208, 0.3155]]}, "structure_after_r2scan": {"lattice_angstrom": [[11.287, -0.147, -0.074], [-0.147, 11.545, -0.176], [-0.074, -0.176, 11.658]], "sites_fractional": [["O", 0.8643, 0.8556, 0.8173], ["O", 0.7035, 0.5834, 0.1409], ["O", 0.0724, 0.0386, 0.8358], ["Si", 0.9307, 0.7082, 0.2308], ["Sc", 0.2446, 0.3761, 0.4165], ["O", 0.3098, 0.1897, 0.447], ["O", 0.2847, 0.3059, 0.2518], ["Si", 0.448, 0.6483, 0.8789], ["Sc", 0.3739, 0.1494, 0.2899], ["O", 0.1453, 0.4223, 0.0918], ["Sc", 0.7655, 0.4284, 0.5751], ["O", 0.5482, 0.4421, 0.2461], ["O", 0.9631, 0.6286, 0.7778], ["Sc", 0.7919, 0.9591, 0.4823], ["Sc", 0.7804, 0.897, 0.1487], ["Sc", 0.7915, 0.0155, 0.8694], ["Si", 0.1144, 0.9136, 0.7807], ["O", 0.9471, 0.477, 0.5309], ["Si", 0.3109, 0.8711, 0.6377], ["O", 0.425, 0.1134, 0.8833], ["O", 0.8128, 0.1804, 0.8364], ["O", 0.1199, 0.3294, 0.5246], ["Si", 0.8718, 0.3044, 0.2282], ["Si", 0.1013, 0.1597, 0.9004], ["O", 0.3352, 0.7871, 0.3621], ["O", 0.5995, 0.8377, 0.1594], ["O", 0.3129, 0.2026, 0.6852], ["Sc", 0.5238, 0.4937, 0.439], ["O", 0.3395, 0.522, 0.3499], ["O", 0.3859, 0.376, 0.5335], ["O", 0.5088, 0.7542, 0.9523], ["O", 0.9559, 0.9622, 0.4152], ["O", 0.7548, 0.2431, 0.2842], ["O", 0.4546, 0.9537, 0.0306], ["O", 0.4531, 0.8511, 0.6319], ["Si", 0.6771, 0.1313, 0.3274], ["Si", 0.4329, 0.7065, 0.6339], ["O", 0.8757, 0.0383, 0.0312], ["O", 0.3861, 0.3743, 0.0426], ["O", 0.5153, 0.5332, 0.9162], ["O", 0.9856, 0.5851, 0.1706], ["Sc", 0.528, 0.8264, 0.3218], ["O", 0.0763, 0.6066, 0.9706], ["O", 0.0313, 0.8856, 0.6683], ["O", 0.6129, 0.3714, 0.9996], ["O", 0.8052, 0.3573, 0.1206], ["Si", 0.3564, 0.2135, 0.8172], ["Si", 0.2999, 0.9203, 0.3908], ["O", 0.8367, 0.794, 0.5676], ["O", 0.1054, 0.8063, 0.8641], ["Si", 0.9748, 0.506, 0.3956], ["O", 0.5031, 0.1763, 0.5821], ["O", 0.585, 0.6577, 0.3244], ["O", 0.0184, 0.2638, 0.8736], ["O", 0.282, 0.7277, 0.6446], ["Sc", 0.7541, 0.4845, 0.0156], ["Sc", 0.9475, 0.7382, 0.932], ["O", 0.2169, 0.6165, 0.169], ["Sc", 0.6206, 0.2941, 0.1548], ["O", 0.6843, 0.9173, 0.9798], ["O", 0.3499, 0.1362, 0.1079], ["Si", 0.3765, 0.2384, 0.564], ["O", 0.4684, 0.6328, 0.5261], ["O", 0.9627, 0.205, 0.1932], ["O", 0.2678, 0.9347, 0.5248], ["O", 0.4614, 0.6109, 0.1392], ["O", 0.5769, 0.1551, 0.0591], ["O", 0.0973, 0.1351, 0.0401], ["O", 0.2339, 0.2193, 0.8952], ["O", 0.2517, 0.9372, 0.7448], ["Si", 0.4848, 0.4021, 0.9451], ["Si", 0.5807, 0.5786, 0.206], ["Si", 0.6314, 0.2297, 0.5515], ["Si", 0.5597, 0.862, 0.0264], ["O", 0.9109, 0.7753, 0.0994], ["O", 0.9054, 0.6208, 0.3601], ["Sc", 0.7477, 0.7004, 0.4314], ["Si", 0.0468, 0.4036, 0.615], ["O", 0.6195, 0.342, 0.4731], ["Sc", 0.2232, 0.6509, 0.3357], ["O", 0.6512, 0.8551, 0.4356], ["Sc", 0.2363, 0.275, 0.0878], ["O", 0.8018, 0.6203, 0.9204], ["O", 0.1268, 0.4844, 0.6997], ["O", 0.7331, 0.016, 0.2776], ["Sc", 0.1513, 0.6225, 0.8061], ["Si", 0.886, 0.8712, 0.6779], ["O", 0.7179, 0.2754, 0.6507], ["Si", 0.8937, 0.2906, 0.8062], ["O", 0.3083, 0.629, 0.8823], ["O", 0.8158, 0.7831, 0.2801], ["O", 0.0525, 0.7823, 0.2901], ["O", 0.7517, 0.5357, 0.7035], ["O", 0.9308, 0.3911, 0.322], ["O", 0.6922, 0.1241, 0.4677], ["O", 0.4371, 0.3308, 0.8314], ["Si", 0.4542, 0.0922, 0.0204], ["O", 0.8552, 0.4185, 0.8629], ["O", 0.5488, 0.1777, 0.2874], ["O", 0.9407, 0.3283, 0.6789], ["Si", 0.1038, 0.5564, 0.095], ["Si", 0.8454, 0.5529, 0.8035], ["Sc", 0.3492, 0.4893, 0.1787], ["O", 0.0025, 0.9835, 0.1966], ["O", 0.1838, 0.9681, 0.3259], ["O", 0.8168, 0.9922, 0.6599], ["Si", 0.9801, 0.0894, 0.1137], ["O", 0.6962, 0.5454, 0.475], ["O", 0.4165, 0.9856, 0.3423], ["O", 0.1163, 0.5217, 0.389], ["O", 0.4914, 0.6627, 0.7484], ["Si", 0.0441, 0.9251, 0.3167]]}, "run_times": ["r²SCAN and HSE06 on the channel's crystal in our DFT code (8 atoms): 120 s on 16 vCPUs (Intel Xeon).", "melt, quench and vibrations of the glass with PET-MAD, 6 runs (112 atoms): 978 to 3,005 s each on 4 vCPUs (AMD EPYC, Intel Xeon).", "r²SCAN relaxation of the glass in our DFT code, 6 runs (112 atoms): 117 to 459 s each on 16 vCPUs (AMD EPYC).", "levels of the glass in our DFT code, once with HSE06 and twice with dielectric-dependent PBE0, 6 runs (112 atoms): 226 to 379 s each on 16 vCPUs (AMD EPYC, Intel Xeon).", "melt and quench of the insulator on the channel with PET-MAD, 10 runs (230 atoms): 739 to 1,577 s each on 16 vCPUs (AMD EPYC, Intel Xeon).", "r²SCAN relaxation of the stack in our DFT code, 10 runs (230 atoms): 139 to 426 s each on 16 vCPUs (AMD EPYC, Intel Xeon)."]}